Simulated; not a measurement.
{"formula": "Ca3MgO4", "space_group": "Cmmm", "property": "Seebeck coefficient against doping and temperature", "of": {"carriers": "electrons"}, "method": {"name": "Boltzmann equation at a constant relaxation time, on r²SCAN's bands with spin–orbit coupling", "program": "The DFT code and BoltzTraP2 26.3.1", "known_error": "In our only tests with gaps over 1 eV in r²SCAN, on three oxides and TiCoSb, whose gaps reach 2.2 eV, it fell short of all 14 measured coefficients, typically by a third."}, "notes": ["BoltzTraP2 interpolated the bands from 232 k-points that symmetry leaves distinct, and misses further points near the edges by about 1 meV.", "Each mass is that of one parabolic band with as many electrons and the same conductivity or Seebeck coefficient.", "The values without an axis are for grains of all orientations side by side.", "While one sign of carrier conducts, the coefficient depends on how the relaxation time changes with energy, and not on its length. The second set of values has scattering in proportion to the density of states, which in doped crystals missed measurements by more, nearly always falling short, and sometimes had the wrong sign.", "Doping only moves the Fermi level in the static crystal's bands, which is crude at 10²¹ per cm³. Phonon drag and polarons are left out, and whether the crystal can be so doped or so heated isn't calculated.", "The remaining notes are on the crystal's structure and ground state.", "The gap in r²SCAN is typically 20 to 30% too narrow, by our tests."], "caution": "Some of these results are doubtful; see the notes after them.", "values": {"net_doping_per_cm3": [1e+18, 1e+19, 1e+20, 1e+21], "seebeck_coefficient_microvolt_per_K": {"300 K": [-461, -271, -124, -43], "600 K": [-585, -389, -210, -82], "900 K": [-657, -460, -270, -117]}, "seebeck_coefficient_with_scattering_by_density_of_states_microvolt_per_K": {"300 K": [-386, -197, -64, -23], "600 K": [-495, -300, -132, -45], "900 K": [-566, -369, -187, -68]}, "seebeck_coefficient_by_axis_microvolt_per_K": {"a": {"300 K": [-467, -277, -130, -43], "600 K": [-593, -396, -215, -82], "900 K": [-662, -464, -273, -116]}, "b": {"300 K": [-454, -262, -113, -43], "600 K": [-573, -377, -200, -81], "900 K": [-647, -450, -262, -116]}, "c": {"300 K": [-466, -276, -130, -44], "600 K": [-593, -397, -216, -84], "900 K": [-663, -466, -275, -119]}}, "conductivity_over_relaxation_time_1e18_per_ohm_m_s": {"300 K": [0.042, 0.42, 4.1, 39], "600 K": [0.041, 0.41, 4.0, 39], "900 K": [0.04, 0.4, 4.0, 38]}, "conductivity_over_relaxation_time_by_axis_1e18_per_ohm_m_s": {"a": {"300 K": [0.035, 0.35, 3.6, 36], "600 K": [0.036, 0.36, 3.6, 36], "900 K": [0.036, 0.36, 3.6, 36]}, "b": {"300 K": [0.053, 0.52, 4.7, 40], "600 K": [0.047, 0.47, 4.4, 39], "900 K": [0.044, 0.43, 4.2, 39]}, "c": {"300 K": [0.038, 0.38, 3.9, 40], "600 K": [0.04, 0.4, 4.0, 40], "900 K": [0.04, 0.4, 4.0, 40]}}, "fermi_level_above_the_conduction_band_bottom_eV": {"300 K": [-0.07, 0.0, 0.09, 0.33], "600 K": [-0.2, -0.08, 0.06, 0.31], "900 K": [-0.37, -0.19, 0.01, 0.3]}, "conductivity_mass_in_electron_masses": {"300 K": [0.67, 0.67, 0.69, 0.73], "600 K": [0.69, 0.69, 0.7, 0.73], "900 K": [0.71, 0.71, 0.71, 0.74]}, "seebeck_mass_in_electron_masses": {"300 K": [0.78, 0.8, 1.0, 1.4], "600 K": [1.0, 1.0, 1.1, 1.4], "900 K": [1.2, 1.2, 1.2, 1.5]}, "highest_power_factor_over_relaxation_time_1e10_W_per_m_K2_s": {"300 K": 7.4, "600 K": 26, "900 K": 52}, "doping_at_that_power_factor_per_cm3": {"300 K": 7e+20, "600 K": 9e+20, "900 K": 1e+21}, "seebeck_coefficient_at_that_power_factor_microvolt_per_K": {"300 K": -52, "600 K": -87, "900 K": -117}, "with_a_coefficient_of_at_least_100_microvolt_per_K": {"highest_power_factor_over_relaxation_time_1e10_W_per_m_K2_s": {"300 K": 6.7, "600 K": 26}, "doping_at_that_power_factor_per_cm3": {"300 K": 2e+20, "600 K": 7e+20}, "seebeck_coefficient_at_that_power_factor_microvolt_per_K": {"300 K": -100, "600 K": -101}}, "gap_of_these_bands_eV": 4.46}, "structure": {"cell": {"a": 6.602, "b": 9.329, "c": 3.302}, "sites": [["Ca", "2a", 0, 0, 0], ["Ca", "4f", 0.25, 0.25, 0.5], ["Mg", "2b", 0.5, 0, 0], ["O", "4h", 0.2641, 0, 0.5], ["O", "4i", 0, 0.2577, 0]], "relaxed_in": "r²SCAN", "starting_structure": "a calculated one from the Alexandria database"}, "ground_state": {"method": "r²SCAN", "program": "dft", "energy_above_hull_meV_per_atom": 85, "magnetic_order": "none"}, "notes_on_the_results": {"notes": ["The bands have a gap of 4.46 eV, against a gap of 4.47 eV without spin–orbit coupling.", "Within 0.3 eV of their bottom, the conduction bands have minima at the zone-boundary point k = (0, 1, 0.5) (one valley), at Γ (one valley, 0.07 eV higher) and at the zone-boundary point k = (0, 1, 0.5) (one valley, 0.21 eV higher). Here k is in the reciprocal axes of the conventional cell. Valleys with a barrier of under 15 meV between them count as one.", "The highest power factor is sought among the dopings of 10¹⁷ to 10²¹ per cm³ that give the coefficient the carriers' own sign, and leave the Fermi level within 0.5 eV of the gap. At 900 K it is still rising at one of those limits. At 300 and 600 K its coefficient is under 100 μV/K in size, so the carriers' own conduction of heat would leave a poor thermoelectric."]}, "run_times": {"this_property": ["r²SCAN+SOC single point with band energies, 3 runs (8 atoms, 96 k-points): from 10 s (bands at 58 k-points) to 14 s (bands at 132 k-points) on 16 vCPUs (AMD EPYC), summing to 36 s.", "BoltzTraP2, band interpolation and Boltzmann transport (8 atoms, 10 bands, 232 irreducible k-points): 8 s on 4 vCPUs (Intel Xeon).", "BoltzTraP2, band interpolation and search for valleys (8 atoms, 10 bands, 232 irreducible k-points): 3 s on 4 vCPUs (Intel Xeon).", "Together these used 10 vCPU-minutes."]}}